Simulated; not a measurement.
{"material": "ZnO with Ga on 12.5% of the cation sites and compensating vacancies on 6.25% of the cation sites, stress-free", "wanted": "its permittivity, stiffness and piezoelectric constants", "series": ["ZnO with 6 X on cation sites and 3 cation vacancies, in a cell of 48 formula units, stress-free: the element X changes", "ZnO with 2n Ga on cation sites and n cation vacancies, in a cell of 48 formula units, stress-free: the number n changes"], "method": "Plane-wave PAW DFT in our DFT code, at 0 K, in a neutral periodic cell of 48 formula units, Zn39Ga6O48, with a smooth cutoff centred at 570 eV (510 in HSE06). Structures were searched with the learned potential PET-MAD, and relaxed on the forces of r²SCAN+rVV10. The cations are in one fixed quasi-random arrangement. Vacancies and guest anions are on the lowest sites that a search of the stress-free phase found. The cell's a and c are relaxed, and it keeps its hexagonal shape. Values in r²SCAN, PBEsol, LDA and HSE06 are each relaxed again in that functional, on its own lattice. Gaps are between the last filled and the first empty level on four k-points that include Γ, after a search for lower electronic states. Optical permittivities and Born charges are by perturbation theory, on k-points that our DFT code refines. The ions' harmonic response, the stiffness and the Berry phases are by finite differences on a shifted 2×2×2 k-mesh, and in HSE06 on those four points.", "definitions": "Permittivities are relative and at fixed strain, stiffnesses are at fixed field, and piezoelectric constants are the proper ones. All are those of one domain, with no part from moving walls, hopping defects or a change of phase. Axis 3 is c, from a cation to the anion that it bonds along c, and the tensors are averaged about it. d33f = e33/C33 and e31f = e31 − e33·C13/C33 are a clamped film's, kt² = e33²/(e33² + ε₀·ε33·C33), and the sound speed is the longitudinal one at open circuit. The effective polar frequency is that at which one vibration with all the Born charges' strength would give the ions' part of the permittivity. The shifts are means along axis 3, for a field or a strain along it, and linearity is tested only there. Coordinations are Hoppe's effective ones.", "known_errors": ["Mean errors of r²SCAN+rVV10 against measurements at room temperature, with marks that were set beforehand: undoped wurtzites' stiffness, 5% on 15 values (mark 10%); undoped wurtzites' piezoelectric constants, 17% on 6 values (mark 20%); undoped wurtzites' static permittivity, 8% on 5 values (mark 15%); d33 in wurtzite alloys other than AlScN, 57% on 4 values (mark 30%), which misses; their gain in d33, 37% on 6 changes with doping (mark 50%); wurtzites' optical permittivity, 12% on 11 values (mark 10%) and 37% on 5 changes with doping (mark 50%), which misses.", "For ZnO and its alloys alone, the sizes were off by these amounts: static permittivity +12 to +18% (2 values); constants e +9 to +43% (3 values); constants d +71 to +122% (2 values); stiffness −19 to +14% (5 values); optical permittivity +13 to +20% (7 values).", "Most alloys' measured values are films' or resonators', and laboratories differ by up to about half, so that error may not all be the method's. Strained films, GaN's piezoelectric constants and hosts other than AlN, GaN and ZnO weren't checked against measurements.", "Against denser k-meshes, in three alloys, the semilocal permittivities, stiffnesses and e33 moved by 0.2% at most, and the shears' e by under 2%.", "In 8 polar cells VASP, along our DFT code's patterns of shifts, differed on average by 12.6% in the ions' part of ε33, 1.2% in e33 and 0.3% in C33.", "In 12 nitride alloys, the standard deviation between two or three quasi-random arrangements was 0 to 8% in e33, 1 to 12% in d33f and 0 to 5% in ε33."], "phases": {"wurtzite": {"static_permittivity_33": {"r²SCAN+rVV10": 9.83, "r²SCAN": 9.85, "PBEsol": 10.85, "LDA": 10.24, "HSE06": 9.29}, "static_permittivity_11": {"r²SCAN+rVV10": 8.54, "r²SCAN": 8.61, "PBEsol": 9.58, "LDA": 9.06, "HSE06": 8.05}, "optical_permittivity_33": {"r²SCAN+rVV10": 4.18, "r²SCAN": 4.13, "PBEsol": 4.86, "LDA": 4.72, "HSE06": 3.62}, "optical_permittivity_11": {"r²SCAN+rVV10": 4.12, "r²SCAN": 4.07, "PBEsol": 4.79, "LDA": 4.65, "HSE06": 3.57}, "e33_C_per_m2": {"r²SCAN+rVV10": 1.39, "r²SCAN": 1.29, "PBEsol": 1.26, "LDA": 1.35, "HSE06": 1.16}, "e31_C_per_m2": {"r²SCAN+rVV10": -0.51, "r²SCAN": -0.48, "PBEsol": -0.48, "LDA": -0.52, "HSE06": -0.41}, "e15_C_per_m2": {"r²SCAN+rVV10": -0.46, "r²SCAN": -0.44, "PBEsol": -0.43, "LDA": -0.46, "HSE06": -0.38}, "d33_pm_per_V": {"r²SCAN+rVV10": 14.7, "r²SCAN": 13.0, "PBEsol": 13.0, "LDA": 13.3, "HSE06": 10.8}, "d31_pm_per_V": {"r²SCAN+rVV10": -6.4, "r²SCAN": -5.7, "PBEsol": -5.8, "LDA": -5.9, "HSE06": -4.6}, "d15_pm_per_V": {"r²SCAN+rVV10": -13.0, "r²SCAN": -11.7, "PBEsol": -12.1, "LDA": -12.6, "HSE06": -9.2}, "d33f_pm_per_V": {"r²SCAN+rVV10": 7.95, "r²SCAN": 7.25, "PBEsol": 7.28, "LDA": 7.22, "HSE06": 6.42}, "e31f_C_per_m2": {"r²SCAN+rVV10": -1.25, "r²SCAN": -1.13, "PBEsol": -1.1, "LDA": -1.21, "HSE06": -0.96}, "thickness_coupling_kt2_percent": {"r²SCAN+rVV10": 11.3, "r²SCAN": 9.7, "PBEsol": 8.7, "LDA": 9.7, "HSE06": 8.3}, "C33_GPa": {"r²SCAN+rVV10": 175, "r²SCAN": 178, "PBEsol": 173, "LDA": 188, "HSE06": 181}, "C11_GPa": {"r²SCAN+rVV10": 182, "r²SCAN": 182, "PBEsol": 174, "LDA": 188, "HSE06": 186}, "C12_GPa": {"r²SCAN+rVV10": 111, "r²SCAN": 107, "PBEsol": 101, "LDA": 113, "HSE06": 102}, "C13_GPa": {"r²SCAN+rVV10": 93, "r²SCAN": 90, "PBEsol": 86, "LDA": 96, "HSE06": 85}, "C44_GPa": {"r²SCAN+rVV10": 36, "r²SCAN": 37, "PBEsol": 35, "LDA": 37, "HSE06": 42}, "sound_speed_along_c_km_per_s": {"r²SCAN+rVV10": 5.96, "r²SCAN": 5.98, "PBEsol": 5.87, "LDA": 6.03, "HSE06": 6.02}, "gap_eV": {"r²SCAN+rVV10": 1.23, "r²SCAN": 1.25, "PBEsol": 0.73, "LDA": 0.82, "HSE06": 2.46}, "lattice_constants_A": {"r²SCAN+rVV10": [3.228, 5.157], "r²SCAN": [3.239, 5.178], "PBEsol": [3.234, 5.182], "LDA": [3.192, 5.119], "HSE06": [3.253, 5.193]}, "what_explains_them_in_r²SCAN+rVV10": {"c_over_a": 1.598, "mean_u": 0.3882, "least_and_most_buckling_of_a_column_A": [-0.03, 0.69], "volume_per_cation_site_A3": 23.26, "density_g_per_cm3": 5.556, "by_element": {"Zn": {"coordination": 3.9, "bond_A": 1.963, "bader_charge_e": 1.29, "born_charge_11_33_e": [2.07, 2.12], "shift_against_O_pm_per_MV_per_cm": 0.37, "shift_against_O_pm_per_percent_of_strain": 1.39}, "Ga": {"coordination": 4.0, "bond_A": 1.866, "bader_charge_e": 1.92, "born_charge_11_33_e": [2.74, 2.89], "shift_against_O_pm_per_MV_per_cm": 0.33, "shift_against_O_pm_per_percent_of_strain": 1.37}, "O": {"coordination": 3.7, "bond_A": 1.946, "bader_charge_e": -1.29, "born_charge_11_33_e": [-2.02, -2.08]}}, "vacancies'_and_guest_anions'_sites": [{"what": "cation vacancy", "bonded_sites": ["O", "O", "O", "O"], "nearest_dopant_A": 3.2, "nearest_vacancy_A": 5.6}, {"what": "cation vacancy", "bonded_sites": ["O", "O", "O", "O"], "nearest_dopant_A": 3.2, "nearest_vacancy_A": 3.2}, {"what": "cation vacancy", "bonded_sites": ["O", "O", "O", "O"], "nearest_dopant_A": 3.2, "nearest_vacancy_A": 3.2}], "effective_polar_frequency_11_33_per_cm": [396, 360], "ions'_part_of_the_permittivity_33": {"linear": 5.65, "between fields of ±1 MV/cm": 5.65}, "with_the_ions_clamped": {"e33_C_per_m2": -0.59, "C33_GPa": 306}, "ions'_part_of_e33_C_per_m2": {"linear": 1.98, "between strains of ±0.5%": 1.98}}, "second_code": {"method": "VASP 6.6.1, in r²SCAN+rVV10 at 600 eV on a shifted 2×2×2 k-mesh, from its own forces, stresses and Berry phases at our DFT code's structure, with the ions free only along our DFT code's patterns of shifts", "no_result": "VASP's electrons didn't converge."}}}, "changes": {"from": "ZnO, stress-free", "the wurtzite phase's static permittivity along c": {"r²SCAN+rVV10": 0.31, "r²SCAN": 0.2, "PBEsol": -0.01, "LDA": 0.13, "HSE06": 0.25, "methods_agree_on_the_sign": "too close to tell"}, "the wurtzite phase's e33, in C/m²": {"r²SCAN+rVV10": 0.06, "r²SCAN": 0.03, "PBEsol": 0.01, "LDA": 0.03, "HSE06": 0.0, "methods_agree_on_the_sign": "too close to tell"}, "the wurtzite phase's d33 with its plane clamped, in pm/V": {"r²SCAN+rVV10": 2.0, "r²SCAN": 1.54, "PBEsol": 1.53, "LDA": 1.71, "HSE06": 1.12, "methods_agree_on_the_sign": "yes"}, "the wurtzite phase's thickness coupling kt², in %": {"r²SCAN+rVV10": 2.7, "r²SCAN": 1.9, "PBEsol": 1.8, "LDA": 2.2, "HSE06": 1.2, "methods_agree_on_the_sign": "yes"}, "the wurtzite phase's C33, in GPa": {"r²SCAN+rVV10": -48, "r²SCAN": -43, "PBEsol": -44, "LDA": -51, "HSE06": -38, "methods_agree_on_the_sign": "yes"}}, "r²SCAN+rVV10_structure_of_the_wurtzite_phase": {"cell_A": [[9.683, 0.0, 0.0], [0.0, 11.181, 0.0], [0.0, 0.0, 10.313]], "fractional_positions": {"Zn": "0.0009 0.9993 0.0016; 0.1661 0.2501 0.0049; 0.9964 0.1660 0.2544; 0.1715 0.4169 0.2482; 0.0018 0.9985 0.5024; 0.1665 0.2499 0.4985; 0.0017 0.1681 0.7514; 0.1605 0.4155 0.7540; 0.9994 0.4999 0.0007; 0.1651 0.7502 0.9961; 0.0052 0.6668 0.2548; 0.1643 0.9137 0.2566; 0.9956 0.5048 0.4972; 0.0004 0.6669 0.7438; 0.1650 0.9158 0.7480; 0.3319 0.0014 0.0062; 0.4990 0.2564 0.0018; 0.3366 0.1684 0.2469; 0.5051 0.2494 0.4954; 0.3329 0.1678 0.7549; 0.3395 0.4940 0.0037; 0.5007 0.7508 0.0025; 0.3279 0.6646 0.2538; 0.5011 0.9156 0.2517; 0.4982 0.7459 0.4988; 0.5002 0.9181 0.7534; 0.6664 0.0003 0.0045; 0.8333 0.2500 0.9994; 0.6611 0.1698 0.2480; 0.6690 0.9987 0.5004; 0.8315 0.2523 0.5003; 0.6709 0.1643 0.7549; 0.8333 0.4166 0.7484; 0.6606 0.4973 0.9884; 0.8334 0.7481 0.9989; 0.8344 0.9143 0.2535; 0.8399 0.7476 0.4984; 0.6686 0.6673 0.7489; 0.8341 0.9168 0.7523", "Ga": "0.3309 0.0003 0.4998; 0.5045 0.4165 0.7155; 0.3329 0.5034 0.4984; 0.3304 0.6716 0.7530; 0.8299 0.4199 0.2518; 0.6685 0.6634 0.2532", "O": "0.9982 0.0002 0.1925; 0.1638 0.2482 0.1963; 0.0006 0.1672 0.4441; 0.1774 0.4197 0.4454; 0.0003 0.0012 0.6940; 0.1696 0.2514 0.6900; 0.0003 0.1666 0.9427; 0.1663 0.4158 0.9417; 0.9936 0.4945 0.1929; 0.1659 0.7521 0.1859; 0.9953 0.6636 0.4372; 0.1738 0.9331 0.4424; 0.9997 0.4989 0.6888; 0.1732 0.7479 0.7117; 0.9989 0.6652 0.9394; 0.1683 0.9186 0.9402; 0.3335 0.9962 0.1957; 0.4987 0.2434 0.1862; 0.3365 0.1602 0.4450; 0.4856 0.4148 0.5217; 0.3345 0.0015 0.6824; 0.5026 0.2474 0.6998; 0.3314 0.1662 0.9428; 0.4945 0.4155 0.9142; 0.3208 0.5075 0.1846; 0.5079 0.7447 0.1941; 0.3432 0.6545 0.4411; 0.4906 0.9209 0.4472; 0.3290 0.5120 0.6946; 0.4906 0.7476 0.6942; 0.3370 0.6657 0.9340; 0.4981 0.9171 0.9426; 0.6678 0.9982 0.1954; 0.8313 0.2596 0.1929; 0.6669 0.1645 0.4404; 0.8492 0.4079 0.4261; 0.6652 0.9982 0.6918; 0.8341 0.2490 0.6912; 0.6668 0.1660 0.9443; 0.8339 0.4154 0.9420; 0.6892 0.5124 0.1828; 0.8270 0.7467 0.1914; 0.6667 0.6906 0.4264; 0.8352 0.9191 0.4434; 0.6650 0.5003 0.7169; 0.8320 0.7515 0.6910; 0.6643 0.6688 0.9416; 0.8327 0.9164 0.9433"}}, "run_times": ["one phase's search with PET-MAD, and its r²SCAN+rVV10 relaxations in our DFT code, 2 runs (93 atoms): 883 to 1,759 s each on 8 vCPUs (Intel Xeon).", "r²SCAN+rVV10 relaxations and responses to fields and strains, for 1 phase, in our DFT code (93 atoms): 11,003 s on 16 vCPUs (Intel Xeon).", "the phases relaxed again in r²SCAN, in our DFT code, with steps from PET-MAD (93 atoms): 75 s on 8 vCPUs (AMD EPYC).", "r²SCAN relaxations and responses to fields and strains, for 1 phase, in our DFT code (93 atoms): 5,345 s on 16 vCPUs (Intel Xeon).", "the phases relaxed again in PBEsol, in our DFT code, with steps from PET-MAD (93 atoms): 66 s on 8 vCPUs (Intel Xeon).", "PBEsol relaxations and responses to fields and strains, for 1 phase, in our DFT code (93 atoms): 2,225 s on 16 vCPUs (AMD EPYC).", "the phases relaxed again in LDA, in our DFT code, with steps from PET-MAD (93 atoms): 47 s on 8 vCPUs (AMD EPYC).", "LDA relaxations and responses to fields and strains, for 1 phase, in our DFT code (93 atoms): 4,241 s on 16 vCPUs (Intel Xeon).", "HSE06 relaxations and responses to fields and strains, for 1 phase, in our DFT code (93 atoms): 8,118 s on 16 vCPUs (AMD EPYC)."]}